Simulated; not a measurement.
{"formula": "GaCrO3", "space_group": "C2/c", "property": "effective masses", "method": {"name": "r²SCAN+U without spin–orbit coupling or phonons, as the bare bands' conductivity masses, averaged over each edge's carriers at 300 K", "program": "The DFT code and BoltzTraP2 26.3.1"}, "notes": ["A carrier's mass is the harmonic mean over directions.", "The distance to the next band is the least at one k-point, among the states within 0.1 eV of the edge.", "The moments are held in their order, which a real crystal may have lost at 300 K. Another order, even of nearly the same energy, can halve or double a heavy mass.", "These masses can depend strongly on the U, and with the same U two codes differed by a quarter in one of our tests. Real carriers in such a crystal may hop as small polarons, which are left out.", "Coordinates of k are in the reciprocal axes of the conventional cell.", "The remaining notes are on the crystal's structure and ground state.", "In our tests on oxides, the gap in r²SCAN with a U missed measured ones by 0.5 eV on average, and was about as often too wide as too narrow.", "r²SCAN+U can choose the wrong magnetic order, or give one to a crystal that really has none."], "caution": "Some of these results are doubtful; see the notes after them.", "structure": {"cell": {"a": 9.476, "b": 8.717, "c": 5.172, "beta": 99.17}, "sites": [["Ga", "8f", 0.1884, 0.0956, 0.3023], ["Cr", "4e", 0, 0.4114, 0.25], ["Cr", "4e", 0, 0.765, 0.25], ["O", "8f", 0.1108, 0.4103, 0.6178], ["O", "8f", 0.1105, 0.2561, 0.1052], ["O", "8f", 0.1315, 0.0841, 0.6268]], "relaxed_in": "r²SCAN+U (U = 1 eV on Cr)", "starting_structure": "a calculated one from the Alexandria database"}, "values": {"electron_mass_mₑ": 3.3, "electron_masses_by_direction_mₑ": {"at 9° from the normal to the bc plane": 2.6, "along b": 2.7, "at 9° from c": 6.6}, "electron_density_of_states_mass_mₑ": 4.7, "effective_density_of_conduction_states_at_300_K_per_cm3": 2.5e+20, "conduction_bottom_at": "near k = (0.16, 0, 0.39)", "distance_to_the_next_conduction_band_of_its_spin_eV": 0.15, "hole_mass_mₑ": 17, "hole_masses_by_direction_mₑ": {"at 15° from [101]": 10, "along b": 21, "at 18° from [10−1]": 30}, "hole_density_of_states_mass_mₑ": 19, "effective_density_of_valence_states_at_300_K_per_cm3": 2.1e+21, "valence_top_at": "zone-boundary point k = (0.5, 0.5, 0)", "distance_to_the_next_valence_band_of_its_spin_eV": 0.02}, "ground_state": {"method": "r²SCAN+U", "program": "dft", "energy_above_hull_meV_per_atom": 1, "magnetic_order": "antiferromagnetic"}, "notes_on_the_results": {"notes": ["HSE06 puts the valence top at zone-boundary point k = (1, 0, −0.5), so the holes' masses may differ from these."], "on_the_method": {"known_error": "We have no test on magnets or on bands as narrow as its electrons' and holes', whose masses depend strongly on the functional and the U, and whose real carriers often hop as small polarons."}}, "run_times": {"this_property": ["r²SCAN+U single point with band energies, 6 runs (20 atoms, 196 k-points, spin-polarised): from 28 s (bands at 21 k-points) to 89 s (bands at 320 k-points) on 16 vCPUs (AMD EPYC), summing to 5.6 min.", "BoltzTraP2, band interpolation and Boltzmann transport (20 atoms, 12 bands, 348 irreducible k-points): 11 s on 4 vCPUs (AMD EPYC).", "Together these used 91 vCPU-minutes."]}}